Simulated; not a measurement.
{"film": "amorphous In–Zn oxide (In:Zn = 1:1)", "defect": "an oxygen vacancy", "method": "Plane-wave PAW DFT in VASP 6.6.1, with the potentials In_d, Ga_d_GW, Zn, O and H, at 450 eV, in a periodic amorphous cell of about 72 metal atoms, made self-consistent at the one k-point (¼, ¼, ¼). Each run begins with a rough one in PBEsol, which in a charged cell gives a BRMIX warning, as it starts from neutral atoms. Every run is a single point at a structure that r²SCAN relaxed in our DFT code, in a cell that a learned potential had quenched. A defect's structure is a minimum from a search about one site. It needn't be the lowest there, nor its charge the stable one. The cell has one defect for about 100 O, and a uniform background cancels any charge. Its O are matched to the perfect film's by the least movement, which also names any vacant site, and a distance from the defect is from the nearest of that site and its H. r²SCAN and LAK are meta-GGAs, and HSE06 is a screened hybrid. A shift is a core electron's binding energy, as XPS sees it, less its element's mean in the perfect cell. An initial-state shift has no hole, and is that of the depth of r²SCAN's 1s level, for the metals too. A shift with the hole comes from the cost in total energy of taking an electron from one atom's O 1s, In 3d, Ga 2p or Zn 2p shell and out of the cell, while the valence electrons relax, without spin, and the atoms and the other core electrons are held. That cost less the 1s level's depth is set against its mean over eight O, or two atoms of that metal, drawn at random from the perfect cell, and the difference is added to the initial-state shift. A defect's cell is aligned with the perfect one on the levels of the half of the atoms that lie furthest from the defect. The atoms described are any hydroxyl's O, the nearest metal to any H on metal and, where electrons are trapped, the nearby metal or pair of metals whose spheres gain most s electrons in r²SCAN. Beside an H, those must also match the metals that hold the electrons in our DFT code. If that leaves no O or no metal, the most changed one is added, which is that within 4 Å whose 1s level the defect moves most, up or down. In, Ga and Zn count as bonded to O within 2.65, 2.35 and 2.5 Å, and to H within 2.45, 2.2 and 2.25, and H to O within 1.3.", "film's_making": "The film is modelled by 7 cubic, periodic and stoichiometric cells of 162 atoms, with no surface and no hydrogen of their own. A learned potential cooled each from a melt, at 10 K/ps from 1,900 to 700 K, at no pressure. 5 more of this film's cells were dropped for beginning to crystallise. r²SCAN relaxed the cells to zero pressure, though a cube keeps a shear stress of about 1 GPa, and aged them: it put a vacancy (neutral, and +2) or a proton at each O, or a hydride beside each metal atom, relaxed, undid that and relaxed again, and kept any form that was over 0.04 eV lower with no O–O or metal–metal bond. A wider search can still find lower ones. A sputtered or ALD film isn't made so, and its structure may differ.", "known_errors": "An initial-state shift can have the wrong sign beside a defect: in our first 450 or so defects, r²SCAN's hole added 0.4 to 1.0 eV at a hydroxyl, and took 0.3 to 1.0 eV from a metal with trapped electrons, 0.2 ± 0.1 from a hydride's metal and 0.1 ± 0.2 from an O beside a vacancy. Beside a charged defect that was alone, with no free carriers, the shifts would be roughly 0.2 eV higher for each positive charge and lower for each negative one, which can be 100% of them, and that isn't added. The few drawn atoms leave the zero of the shifts with a hole unsure by about 0.04 eV, or 8% of a shift of 0.5 eV. In five defects' cells, a cutoff of 600 eV or four k-points moved r²SCAN's shifts by at most 0.01 eV, or 2% of their mean size. Between gases, such shifts were within about 5% of those of PySCF with all electrons, though each metal had only two or three gases. No larger cell was tried, and no second code has repeated a film.", "lab_check": "Against hydroxyls' measured O 1s shifts in eight crystalline hydroxides and oxyhydroxides, r²SCAN's were 14% (0.16 eV) off on average, mostly too small, which passes our bar of 25%. LAK's and HSE06's were 12% off. In amorphous InGaZnO₄, ZnGa₂O₄ and ZnAl₂O₄, seven separations of O 1s from a metal's line, less the same in that metal's own oxide, were 92% (0.23 eV) off in r²SCAN, which misses that bar, though the sources themselves scatter by 0.1 to 0.3 eV. The shifts of metal–metal bonds in GaSe and InSe had the right sign and were 33% too small, but are too few for a test. No shift at a vacancy or a hydride was checked.", "series": "XPS shifts: oxygen vacancies in amorphous In–Zn oxide (In:Zn = 1:1)", "cell": {"name": "cell 7, site 151, from a later search", "atoms_with_no_defect": "In36 Zn36 O90", "side_Å": 12.81, "film's_density_g/cm³": 6.32}, "charge": "+2", "metals_about_the_vacant_site_in_the_perfect_film": "In2Zn2", "atoms_within_4_Å_of_the_defect_or_described_below,_by_their_numbers_in_this_cell,_xyz_in_Å": "the vacant site: 0.00 0.00 0.00; Zn 41: 0.00 -0.63 -2.32; O 100: -0.05 -2.27 0.80; In 16: 1.97 -1.40 0.41; O 138: 1.81 -0.72 -1.67; O 150: -2.70 -0.43 -0.06; Zn 61: 0.65 2.67 0.09; In 23: -1.84 -1.47 1.58; Zn 63: 0.51 0.76 2.71; O 142: -1.35 0.30 2.53; Zn 59: -2.50 1.52 0.19; O 75: 1.62 -0.85 2.49; O 88: 1.58 2.18 -1.52; O 147: -1.18 2.80 0.78; O 87: 3.14 0.60 0.55; O 124: 1.15 2.45 1.95; O 149: -0.79 -2.32 -2.30; Zn 43: -0.13 -3.39 -0.80; Zn 47: -2.60 -2.01 -1.39; O 89: -0.47 0.68 -3.57; In 4: 3.34 0.86 -1.50; O 95: 1.88 -3.24 -0.87; O 103: -2.33 2.61 -1.67", "atoms": [{"line": "O 1s of atom 138", "is": "the most changed O within 4 Å", "neighbours_(and_how_many_O_each_metal_has)": "Zn at 1.93 Å (3 O), In at 2.19 Å (6 O), In at 2.20 Å (6 O), In at 2.32 Å (5 O)", "from_the_defect_Å": 2.56, "in_the_perfect_film": "Zn at 2.05 Å (4 O), In at 2.12 Å (6 O), In at 2.15 Å (5 O), In at 2.31 Å (7 O)", "moved_from_there_Å": 0.24, "initial-state_shift_in_r²SCAN_eV": 0.53, "of_which_the_change_from_the_perfect_film_eV": 0.77, "shift_with_the_hole_eV": {"r²SCAN": 0.42, "LAK": 0.44, "HSE06": 0.45}}, {"line": "Zn 2p of atom 41", "is": "the most changed metal within 4 Å", "neighbours": "O at 1.87, 1.87 and 1.93 Å; nearest metal In at 3.04 Å", "from_the_defect_Å": 2.4, "in_the_perfect_film": "O at 1.95, 1.96, 1.97 and 2.05 Å; nearest metal Zn at 3.03 Å", "moved_from_there_Å": 0.45, "initial-state_shift_in_r²SCAN_eV": 1.05, "of_which_the_change_from_the_perfect_film_eV": 1.05, "shift_with_the_hole_eV": {"r²SCAN": 0.94, "LAK": 0.93, "HSE06": 1.01}}], "other_atoms_within_4_Å": {"columns": "the atom (and its neighbours), its distance from the defect in Å, its initial-state shift in r²SCAN, and the change in that from the perfect film, in eV", "rows": ["O 100 (In2Zn2) 2.41 0.63 0.31", "In 16 (6 O, was 7 O) 2.45 0.40 0.36", "O 150 (InZn3) 2.73 0.38 0.04", "Zn 61 (4 O) 2.74 0.22 0.36", "In 23 (5 O) 2.83 0.13 0.17", "Zn 63 (4 O) 2.85 0.01 0.05", "O 142 (InZn2) 2.88 0.01 0.05", "Zn 59 (4 O) 2.94 0.13 -0.02", "O 75 (In2Zn2) 3.09 -0.32 0.08", "O 88 (In3Zn) 3.10 0.20 0.13", "O 147 (InZn3) 3.14 -0.28 0.02", "O 87 (In4) 3.24 0.00 0.12", "O 124 (In2Zn2) 3.33 -0.01 0.11", "O 149 (Zn4) 3.36 0.30 0.37", "Zn 43 (4 O) 3.49 -0.17 0.32", "Zn 47 (4 O) 3.57 0.10 0.05", "O 89 (In3Zn) 3.67 0.76 0.28", "In 4 (6 O) 3.76 -0.03 0.20", "O 95 (In2Zn2) 3.85 0.03 0.30", "O 103 (In2Zn2) 3.88 0.14 0.01"]}, "initial-state_shifts_in_r²SCAN_of_the_cell's_89_O": {"mean_change_from_the_perfect_film_of_the_13_within_4_Å_eV": 0.2, "greatest_eV": {"here": 0.76, "at_the_same_sites_in_the_perfect_film": 0.75}, "number_over_+0.8_eV": {"here": 0, "at_the_same_sites_in_the_perfect_film": 0}}, "rough_addition_to_the_shifts_beside_the_defect_if_it_were_alone,_with_no_background_or_free_carriers,_as_a_point_charge_in_the_film's_calculated_static_permittivity_eV": 0.36, "mean_seconds_for_one_hole_on_16_vCPUs,_with_the_last_two_starting_from_r²SCAN's_orbitals": {"the start in PBEsol": 242, "r²SCAN": 473, "LAK": 535, "HSE06": 3528}, "run_times": ["r²SCAN ground state, with core levels and field gradients, in VASP, 2 runs (161 to 162 atoms): 746 to 951 s each on 16 vCPUs (AMD EPYC, Intel Xeon).", "single points with a core hole in r²SCAN, then LAK, then HSE06, in VASP, 2 runs (161 atoms): 4,190 to 5,369 s each on 16 vCPUs (AMD EPYC).", "LAK ground state, with core levels and field gradients, in VASP (161 atoms): 700 s on 16 vCPUs (AMD EPYC).", "HSE06 ground state, with core levels and field gradients, in VASP (161 atoms): 2,352 s on 16 vCPUs (AMD EPYC)."]}